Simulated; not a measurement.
{"formula": "KH2PO4", "space_group": "P2/c", "property": "refractive index and optical absorption", "method": {"name": "r²SCAN by independent particles, moved to HSE06's gap, without excitons, local fields, phonons or spin–orbit coupling", "program": "dft", "known_error": "In our tests on 54 crystals with direct gaps over 1.2 eV, it missed the refractive index measured below the gap by 3% on average, while Abbe numbers were about a quarter too high, and absorption near the edge was often only half the measured."}, "notes": ["The onsets share the error of HSE06's gap. In our tests on 19 crystals other than halides to which it gave over 6 eV, HSE06 missed the measured gap, mostly an edge of absorption, by 0.65 eV on average, and was usually too narrow.", "The remaining notes are on the crystal's structure and ground state.", "The gap in r²SCAN is typically 20 to 30% too narrow, by our tests."], "values": {"refractive_index_at_long_wavelengths": 1.49, "electronic_permittivity": 2.22, "refractive_index_at_589_nm": 1.5, "refractive_index_at_589_nm_by_polarisation": {"at 61° from a": 1.48, "along b": 1.49, "at 15° from c": 1.54}, "birefringence_at_long_wavelengths": 0.059, "birefringence_at_589_nm": 0.061, "abbe_number": 85, "onset_of_direct_absorption_at_1_per_μm_eV": 7.65, "onset_above_band_gap_eV": 0.85, "onset_of_direct_absorption_at_10_per_μm_eV": 8.89, "direct_absorption_at_589_nm_per_μm": 0, "efficiency_of_an_ideal_solar_cell_0.5_μm_thick_by_direct_absorption_percent": 0.0}, "measured": ["Measured on KH2PO4 (I-42d): electronic permittivity 2.28 (single crystal, at 500 nm, in the basal plane, square of index near 500 nm, not long-wavelength limit).", "Measured on KH2PO4 (I-42d): electronic permittivity 2.16 (single crystal, at 500 nm, along c, square of index near 500 nm, not long-wavelength limit).", "Measured on KH2PO4 (tetragonal, I-42d): refractive index 1.51 (298 K).", "Measured on KH2PO4 (I-42d): refractive index 1.51 (in the basal plane, typical value).", "Measured on KH2PO4 (tetragonal, I-42d): refractive index 1.507 (at 633 nm).", "Measured on KH2PO4 (tetragonal, I-42d): refractive index 1.51 (at 589 nm, in the basal plane, 298 K).", "Measured on KH2PO4 (I-42d): refractive index 1.49 (single crystal).", "Measured on KH2PO4 (I-42d): refractive index 1.512 (single crystal, at 630 nm, in the basal plane).", "Measured on KH2PO4 (I-42d): size of the birefringence 0.034 (single crystal, at 1064 nm).", "Measured on KH2PO4 (I-42d): size of the birefringence 0.04 (single crystal, approximate).", "Measured on KH2PO4 (I-42d): size of the birefringence 0.0339 (at 1064 nm)."], "structure": {"cell": {"a": 7.454, "b": 7.281, "c": 10.702, "beta": 135.76}, "sites": [["K", "2e", 0, 0.0143, 0.25], ["K", "2f", 0.5, 0.3282, 0.25], ["H", "4g", 0.1564, 0.295, 0.6011], ["H", "4g", 0.2874, 0.3571, 0.4474], ["P", "2e", 0, 0.5516, 0.25], ["P", "2f", 0.5, 0.8811, 0.25], ["O", "4g", 0.0419, 0.3425, 0.8895], ["O", "4g", 0.2375, 0.4171, 0.3436], ["O", "4g", 0.2768, 0.2577, 0.5918], ["O", "4g", 0.4099, 0.015, 0.8164]], "relaxed_in": "r²SCAN", "starting_structure": "a calculated one from the Materials Project"}, "ground_state": {"method": "r²SCAN", "program": "dft", "energy_above_hull_meV_per_atom": 34, "magnetic_order": "none"}, "notes_on_the_results": {"notes": ["Every transition is moved up by 1.14 eV, which makes the least direct gap 6.80 eV, as in HSE06. That is also its band gap, to within 0.02 eV.", "The transition across r²SCAN's least direct gap, at Γ, is weak: its Kane energy 2|p|²/m is 0.06 eV, as a mean over polarisations. That is summed over the 2 transitions within about 0.03 eV of the lowest. The first transition at that point whose mean Kane energy is 1 eV or more lies 1.37 eV higher.", "Direct absorption that is under 1 per μm, but can still matter in a thick piece, begins at the least direct gap of 6.80 eV.", "Some polarisation reaches 1 per μm at 7.32 eV, and at 7.90 eV all of them do, a spread of 0.58 eV. The first polarisation lies at 57° from c and the last along b, 90° apart.", "Up to 14 eV, the mean ε₂, smoothed by 0.1 eV, has a peak of 2.2 at 11.9 eV.", "The remaining notes are on the crystal's structure and ground state.", "The crystal lies 34 meV per atom above another structure of this formula, a measured one (COD 1008175) in space group Fdd2."]}, "run_times": {"this_property": ["HSE06 single point with band energies (32 atoms, 16 k-points, bands at 5 k-points): 23 s on 16 vCPUs (AMD EPYC).", "r²SCAN single point with independent-particle optics (32 atoms, 48 k-points, 12-point k-mesh for the optics, 176 bands, k·p interpolation between the k-points): 31 s on 16 vCPUs (AMD EPYC).", "r²SCAN single point with independent-particle optics (32 atoms, 48 k-points, 1 k-point for the optics, 63 empty bands): 12 s on 16 vCPUs (AMD EPYC).", "Together these used 18 vCPU-minutes."]}}